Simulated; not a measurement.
{"material": "amorphous SiO₂/largely crystalline HfO₂ with an oxide layer of Mo, at 10.9×10¹⁴ cations/cm²", "family": "thinner and thicker dipole layers between amorphous silica and largely crystalline hafnia", "design": {"dopant": "Mo", "codopant": null, "share": 50, "cations": 12}, "added_cations_1e14_per_cm2": {"Mo": 10.88}, "method": "Learned potentials made this structure. NEP89 quenched the two films, and PET-MAD relaxed them, and then, with every mass set to 25 u, melted the middle of the stack at 5000 K, held it at 3200 K for 4.5 ps, cooled it to 1400 K in 9 ps and then to 100 K, and relaxed it. r²SCAN at 500 eV (PAW, Γ point, dipole correction) then relaxed it for up to 12 steps, towards 0.12 eV/Å. Atoms tagged 0 stayed where the potentials put them, and those tagged 2 moved as one body. The undoped stacks' and crystalline oxides' values were calculated beforehand in the DFT code, with the same PAW files. A threshold shift is the vacuum step of a blank, which is the same stack with a layer of HfO₂, less this stack's. The blank's layer has as many cations as this one. What HSE06 adds to the blank is taken from a blank with eight. No cell was tested for whether bonds still join the silica to the hafnia.", "check_against_measurements": "At this dose the method failed its check. With La, Al and Y, mean shifts from the blank were 0.37 V off, where predicting no shift gives 0.29, though the three came out in the measured order. From the stack with no layer, which wasn't the check's zero, they were 0.20 V off. The measured values were interpolated or scaled from other doses, and the other elements and quantities are unchecked at this one. No measured shift was compared for Mo.", "limits": "There is no silicon channel, gate metal or fixed charge, and the layer was put at the interface by hand. The potentials have no explicit long-range electrostatics. PET-MAD's energies favour large dipoles more than r²SCAN's do, so it probably exaggerates differences between layers. The slab's free faces can set its gap. The melt's height is fixed by an assumed volume for each oxide, which the added thickness mostly repeats.", "note": "This is one small glass. Its step scatters from glass to glass by 0.6 to 1.2 V, depending on the layer, so only the mean of many is a prediction. A state's shares are as the DFT code divides it among the atoms, and another division would give other shares.", "zero_of_the_shifts": "The blank only adds HfO₂ to HfO₂, which should shift nothing, yet its vacuum step lies 0.41 ± 0.05 V from that of the stack with no layer, for an unknown cause. So the zero of these shifts is unsure by about that much, and those from the blank were mostly more negative than the measured ones.", "threshold_shift_of_all_cells_V": {"mean": -0.455, "standard_error": 0.092, "cells": 126, "mean_from_the_stack_with_no_layer": -0.041}, "r2SCAN": {"vacuum_step_hafnia_less_silica_eV": -0.886, "slab_gap_eV": 2.06, "highest_filled_state_shares": {"O": 0.96, "Si": 0.01, "Hf": 0.0, "Mo": 0.03}, "lowest_empty_state_shares": {"O": 0.38, "Si": 0.02, "Hf": 0.0, "Mo": 0.59}, "threshold_shift_V": 0.325, "largest_force_left_eV_per_angstrom": 0.114, "dopants": {"Mo": {"effective_coordination_number": 3.85, "oxygen_bond_angstrom": 1.787, "share_of_its_oxygens_on_Si": 0.28, "share_of_its_oxygens_on_Hf": 0.4}}, "Si_O_Si_bridges": 40, "oxygens_on_one_Si": 16, "O_O_bonds": 0}, "structure_from_the_learned_potentials": {"cell_angstrom": [10.5, 10.5, 33.0], "elements": "O O Si Si Si O O O Si O O Si O O Si O Si O Si Si O O O O O Si O Si O O O O Si O Si Si O O Si O O O O Si O O O O O O Si O O Si O O O O O O Si O Si O Si Si O O O Si Si O O O O O O O Hf O O Hf O Hf O Hf Hf O Hf O Hf Hf O O Hf O O O Hf O O O O O O Hf O O Hf O O Hf O O Hf O Hf O Hf O Hf Hf Hf O Hf O Hf O O O Hf O O O O O O O O O Hf O O Hf Mo O O Mo O O Mo O O O O O Mo O Mo O Mo O O O O O Mo O O O O O O O O O O O O O Mo O O O O Mo Mo O O O Mo Mo", "tags": "111000111001100110111010000111100000001000100111101011110011111010111000221111211121221112211211222122211221112111112111122122111212121122111112111111111111111111111111111111111111111111111111", "positions_angstrom": [[5.691, 0.117, 10.942], [9.472, 0.691, 10.674], [1.181, 6.376, 11.247], [5.177, 0.056, 6.857], [10.236, 8.836, 7.243], [8.065, 0.122, 8.556], [7.184, 4.096, 12.406], [1.533, 10.271, 10.415], [4.833, 8.105, 14.162], [1.141, 4.42, 7.637], [4.697, 5.555, 5.677], [0.429, 1.264, 14.355], [9.508, 3.225, 11.375], [2.021, 5.082, 5.272], [1.091, 3.98, 6.07], [1.147, 7.966, 11.329], [5.149, 9.088, 11.203], [6.965, 6.523, 6.82], [9.052, 9.978, 9.698], [4.815, 4.067, 9.313], [1.239, 6.117, 9.634], [5.476, 10.496, 8.42], [8.114, 6.79, 9.201], [4.266, 1.364, 6.458], [8.49, 2.088, 6.828], [3.159, 6.142, 5.802], [2.283, 10.496, 5.487], [5.112, 0.992, 9.689], [1.514, 4.401, 19.886], [9.443, 5.705, 19.18], [5.358, 4.855, 10.602], [9.384, 10.019, 6.447], [2.674, 8.983, 6.0], [4.204, 9.258, 6.578], [2.622, 1.268, 6.47], [8.585, 3.684, 6.484], [8.774, 4.814, 7.664], [2.877, 6.382, 7.39], [2.081, 1.073, 9.642], [6.706, 0.15, 6.251], [2.934, 7.616, 5.119], [1.292, 8.655, 6.832], [1.073, 2.228, 10.184], [8.154, 0.487, 6.978], [1.854, 2.555, 5.892], [8.384, 8.871, 10.698], [3.233, 4.42, 9.126], [5.379, 8.712, 12.764], [2.945, 10.18, 17.506], [9.471, 7.399, 7.05], [4.853, 3.196, 16.331], [7.084, 4.106, 5.893], [7.334, 6.384, 11.575], [10.422, 1.845, 11.267], [5.49, 2.554, 9.413], [5.974, 8.07, 10.244], [10.009, 3.853, 5.638], [5.543, 4.683, 8.04], [3.642, 8.821, 10.701], [10.194, 5.812, 11.756], [7.475, 7.557, 10.438], [5.077, 5.671, 13.045], [2.212, 9.173, 11.398], [2.164, 1.002, 8.03], [6.126, 5.279, 11.924], [2.068, 5.464, 8.453], [0.464, 7.821, 13.987], [3.58, 1.24, 10.127], [0.491, 1.523, 12.741], [8.352, 6.4, 7.683], [6.032, 5.204, 6.567], [10.206, 9.215, 8.824], [9.332, 3.387, 26.237], [1.826, 10.248, 25.618], [5.492, 2.593, 21.418], [7.598, 4.45, 24.295], [0.734, 2.585, 15.209], [9.464, 7.947, 20.864], [3.269, 8.648, 26.066], [2.774, 8.243, 24.16], [10.398, 8.536, 23.554], [6.009, 8.404, 19.702], [9.91, 8.732, 27.881], [5.687, 3.649, 24.802], [1.857, 1.653, 27.543], [3.038, 1.612, 25.88], [6.157, 4.758, 20.636], [5.041, 5.668, 25.076], [9.93, 4.393, 20.63], [4.086, 3.43, 26.033], [8.643, 1.469, 26.032], [0.609, 0.06, 23.861], [0.073, 8.148, 18.238], [6.767, 4.804, 26.777], [5.884, 10.253, 24.901], [4.545, 2.141, 24.004], [9.723, 7.082, 25.996], [7.169, 7.795, 27.808], [5.894, 6.668, 26.856], [1.103, 0.821, 20.157], [9.837, 10.223, 25.742], [1.461, 3.604, 25.743], [1.938, 8.7, 27.697], [7.047, 2.013, 24.798], [9.165, 10.381, 19.585], [0.583, 6.974, 27.456], [1.68, 6.863, 25.758], [1.95, 1.714, 24.073], [8.575, 8.928, 22.437], [2.443, 5.198, 23.951], [1.849, 5.079, 27.766], [3.489, 1.556, 22.36], [9.769, 1.795, 24.291], [9.446, 2.642, 19.565], [7.863, 2.808, 17.87], [5.184, 7.512, 22.961], [8.676, 5.291, 25.998], [9.856, 0.058, 22.193], [0.997, 3.654, 23.695], [4.237, 8.264, 20.46], [1.057, 6.842, 23.724], [2.98, 5.224, 26.057], [0.469, 3.436, 27.437], [4.696, 10.188, 23.309], [8.339, 8.591, 26.403], [9.852, 1.471, 27.725], [3.539, 8.8, 22.26], [10.212, 5.129, 24.4], [7.574, 9.379, 24.093], [7.336, 10.385, 26.401], [2.633, 5.205, 21.475], [9.873, 5.262, 27.778], [6.968, 9.554, 21.087], [5.353, 8.439, 25.619], [7.333, 6.897, 25.318], [5.681, 4.844, 22.822], [3.898, 6.815, 27.118], [4.264, 0.072, 26.304], [7.688, 1.404, 21.994], [6.551, 6.637, 20.309], [8.395, 2.922, 23.11], [2.194, 10.37, 22.42], [5.521, 9.562, 17.902], [0.644, 10.321, 27.331], [7.889, 6.836, 15.357], [1.72, 2.162, 17.937], [6.659, 0.067, 15.287], [8.283, 10.395, 15.722], [7.803, 6.951, 22.799], [1.401, 4.644, 17.202], [6.234, 1.042, 20.852], [8.647, 8.597, 15.777], [7.402, 5.753, 16.541], [2.369, 5.703, 12.067], [3.26, 2.284, 20.081], [3.435, 7.288, 14.122], [6.327, 6.403, 23.616], [4.384, 1.59, 16.226], [1.811, 8.648, 14.581], [4.334, 4.159, 15.163], [0.269, 4.391, 15.946], [4.27, 9.348, 15.164], [9.372, 3.571, 16.821], [9.888, 5.94, 15.801], [1.191, 10.472, 14.936], [8.464, 0.794, 17.207], [2.645, 3.258, 18.788], [8.115, 4.258, 21.571], [6.445, 3.018, 16.514], [3.293, 3.405, 12.861], [9.624, 4.01, 13.885], [6.195, 7.563, 14.942], [10.231, 2.822, 22.092], [6.71, 1.342, 19.212], [2.511, 9.569, 12.905], [4.603, 0.284, 20.9], [1.956, 8.121, 16.183], [2.267, 7.14, 22.013], [4.193, 4.988, 20.342], [8.226, 6.084, 13.828], [8.977, 4.612, 12.454], [9.294, 0.8, 14.514], [6.96, 4.028, 19.051], [1.777, 4.944, 14.578], [4.127, 3.68, 17.733], [9.982, 1.045, 20.506], [9.292, 7.527, 19.122], [0.554, 5.3, 22.094], [2.529, 3.341, 22.268], [7.752, 8.098, 18.415], [3.28, 4.894, 13.622], [4.4, 10.318, 16.725]]}, "structure_after_r2SCAN": {"cell_angstrom": [10.5, 10.5, 33.0], "elements": "O O Si Si Si O O O Si O O Si O O Si O Si O Si Si O O O O O Si O Si O O O O Si O Si Si O O Si O O O O Si O O O O O O Si O O Si O O O O O O Si O Si O Si Si O O O Si Si O O O O O O O Hf O O Hf O Hf O Hf Hf O Hf O Hf Hf O O Hf O O O Hf O O O O O O Hf O O Hf O O Hf O O Hf O Hf O Hf O Hf Hf Hf O Hf O Hf O O O Hf O O O O O O O O O Hf O O Hf Mo O O Mo O O Mo O O O O O Mo O Mo O Mo O O O O O Mo O O O O O O O O O O O O O Mo O O O O Mo Mo O O O Mo Mo", "tags": "111000111001100110111010000111100000001000100111101011110011111010111000221111211121221112211211222122211221112111112111122122111212121122111112111111111111111111111111111111111111111111111111", "positions_angstrom": [[5.704, 0.176, 10.93], [9.485, 0.751, 10.661], [1.183, 6.462, 11.227], [5.177, 0.056, 6.857], [10.236, 8.836, 7.243], [8.065, 0.122, 8.556], [7.18, 4.18, 12.511], [1.533, 10.342, 10.415], [4.862, 8.296, 14.212], [1.141, 4.42, 7.637], [4.697, 5.555, 5.677], [0.429, 1.479, 14.366], [9.465, 3.322, 11.374], [2.021, 5.082, 5.272], [1.091, 3.98, 6.07], [1.154, 8.05, 11.312], [5.164, 9.157, 11.223], [6.965, 6.523, 6.82], [9.073, 10.012, 9.701], [4.818, 4.075, 9.313], [1.247, 6.151, 9.624], [5.476, 10.496, 8.42], [8.094, 6.828, 9.185], [4.266, 1.364, 6.458], [8.49, 2.088, 6.828], [3.159, 6.142, 5.802], [2.283, 10.496, 5.487], [5.109, 1.018, 9.671], [1.559, 4.959, 19.875], [9.564, 6.431, 19.199], [5.396, 4.829, 10.609], [9.384, 10.019, 6.447], [2.674, 8.983, 6.0], [4.204, 9.258, 6.578], [2.622, 1.268, 6.47], [8.585, 3.684, 6.484], [8.774, 4.814, 7.664], [2.877, 6.382, 7.39], [2.076, 1.139, 9.639], [6.706, 0.15, 6.251], [2.934, 7.616, 5.119], [1.292, 8.655, 6.832], [1.061, 2.298, 10.17], [8.154, 0.487, 6.978], [1.854, 2.555, 5.892], [8.411, 8.904, 10.707], [3.235, 4.434, 9.142], [5.401, 8.854, 12.79], [2.913, 10.47, 17.423], [9.471, 7.399, 7.05], [4.852, 3.522, 16.362], [7.084, 4.106, 5.893], [7.381, 6.384, 11.543], [10.395, 1.951, 11.257], [5.498, 2.565, 9.374], [5.986, 8.103, 10.3], [10.009, 3.853, 5.638], [5.543, 4.683, 8.04], [3.658, 8.888, 10.715], [10.197, 5.911, 11.737], [7.495, 7.598, 10.438], [5.078, 5.816, 12.986], [2.224, 9.253, 11.393], [2.164, 1.002, 8.03], [6.14, 5.322, 11.92], [2.068, 5.464, 8.453], [0.454, 8.026, 14.006], [3.581, 1.298, 10.117], [0.478, 1.674, 12.738], [8.352, 6.4, 7.683], [6.032, 5.204, 6.567], [10.206, 9.215, 8.824], [9.372, 4.118, 26.244], [1.866, 10.978, 25.625], [5.562, 3.212, 21.444], [7.619, 5.207, 24.282], [0.776, 2.793, 15.217], [9.604, 8.644, 20.923], [3.308, 9.378, 26.074], [2.859, 8.956, 24.171], [10.473, 9.234, 23.596], [6.092, 8.988, 19.739], [9.95, 9.462, 27.888], [5.713, 4.378, 24.804], [1.896, 2.383, 27.55], [3.077, 2.342, 25.887], [6.2, 5.329, 20.61], [5.09, 6.396, 25.068], [9.973, 5.067, 20.613], [4.126, 4.16, 26.04], [8.683, 2.199, 26.039], [0.666, 0.764, 23.88], [0.195, 8.878, 18.269], [6.807, 5.534, 26.784], [5.933, 10.958, 24.918], [4.573, 2.871, 24.029], [9.763, 7.812, 26.003], [7.209, 8.525, 27.815], [5.934, 7.398, 26.863], [1.109, 1.558, 20.323], [9.877, 10.953, 25.749], [1.501, 4.334, 25.75], [1.977, 9.43, 27.704], [7.1, 2.756, 24.774], [9.24, 11.015, 19.655], [0.623, 7.704, 27.464], [1.72, 7.594, 25.765], [1.993, 2.432, 24.076], [8.651, 9.595, 22.484], [2.491, 5.911, 23.965], [1.889, 5.809, 27.773], [3.54, 2.247, 22.38], [9.818, 2.54, 24.313], [9.463, 3.298, 19.588], [7.87, 3.254, 17.89], [5.296, 8.234, 22.986], [8.716, 6.022, 26.005], [9.879, 0.758, 22.275], [1.036, 4.363, 23.7], [4.333, 8.899, 20.503], [1.124, 7.533, 23.715], [3.02, 5.954, 26.064], [0.508, 4.166, 27.444], [4.778, 10.939, 23.291], [8.379, 9.321, 26.41], [9.892, 2.201, 27.732], [3.609, 9.483, 22.275], [10.266, 5.861, 24.386], [7.638, 10.08, 24.127], [7.376, 11.115, 26.408], [2.68, 5.875, 21.435], [9.913, 5.992, 27.785], [7.018, 10.177, 21.144], [5.393, 9.17, 25.626], [7.365, 7.626, 25.313], [5.703, 5.542, 22.806], [3.938, 7.545, 27.125], [4.304, 0.802, 26.312], [7.797, 2.102, 21.931], [6.614, 7.217, 20.315], [8.421, 3.618, 23.111], [2.258, 11.052, 22.459], [5.508, 9.998, 17.895], [0.684, 11.051, 27.338], [7.972, 7.082, 15.339], [1.768, 2.564, 18.058], [6.672, 0.352, 15.317], [8.285, 10.688, 15.793], [7.899, 7.633, 22.808], [1.445, 4.962, 17.179], [6.277, 1.629, 20.877], [8.651, 8.859, 15.778], [7.525, 6.069, 16.597], [2.394, 5.838, 12.054], [3.297, 2.88, 20.194], [3.477, 7.463, 14.168], [6.416, 7.074, 23.603], [4.376, 1.928, 16.217], [1.805, 8.846, 14.586], [4.325, 4.472, 15.184], [0.333, 4.654, 15.911], [4.324, 9.584, 15.163], [9.428, 3.873, 16.807], [9.945, 6.196, 15.736], [1.19, 10.668, 14.917], [8.441, 1.161, 17.23], [2.657, 3.744, 18.831], [8.156, 4.931, 21.561], [6.444, 3.384, 16.541], [3.316, 3.558, 12.927], [9.657, 4.177, 13.893], [6.227, 7.749, 14.964], [10.266, 3.536, 22.111], [6.724, 1.873, 19.216], [2.518, 9.685, 12.893], [4.644, 0.906, 20.883], [1.996, 8.308, 16.18], [2.356, 7.819, 22.022], [4.238, 5.585, 20.309], [8.246, 6.258, 13.822], [8.97, 4.734, 12.466], [9.294, 1.058, 14.561], [7.009, 4.551, 19.036], [1.771, 5.151, 14.548], [4.15, 4.052, 17.756], [9.966, 1.736, 20.585], [9.427, 8.253, 19.174], [0.616, 5.995, 22.058], [2.591, 4.057, 22.299], [7.872, 8.797, 18.487], [3.308, 5.079, 13.618], [4.382, 10.646, 16.677]]}, "run_times": ["melt and quench of 2 cells with the learned potential PET-MAD, 64 runs (192 atoms): 2,609 to 7,186 s each on 4 vCPUs (AMD EPYC, Intel Xeon).", "r²SCAN relaxation, 127 runs (192 atoms): 134 to 1,825 s each on 16 vCPUs (AMD EPYC, Intel Xeon).", "HSE06 single point, 4 runs (192 atoms): 673 to 874 s each on 16 vCPUs (AMD EPYC)."]}